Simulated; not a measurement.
{"material": "P6₃/mmc RhTe(10-10) on Fm-3m Ir(110)", "family": "joints between two conductors", "design": {"substrate": "Ir", "film": "RhTe", "fit": 1}, "method": "One abrupt interface between two stoichiometric slabs in vacuum, at 0 K, with the film strained to the substrate. Indices are on the axes of each space group's standard setting. Each crystal was relaxed beforehand in r²SCAN+rVV10 in VASP. The learned potential PET-MAD ranked its faces and endings, and with D3 chose the arrangement, and but for magnetic metals and some other magnets set the film's thinning and inner displacements and each slab's far face, which DFT holds as they are. r²SCAN+rVV10 in our DFT code (PAW, 480 eV, dipole correction) relaxed up to 6 Å on each side of the interface, and the same atoms of each slab alone, for up to three pairs of endings. The values are those of the pair with the highest work of separation less the cost of its two cuts, which is the potential's less what the bare slabs gain in DFT.", "check_against_measurements": {"summary": "The works were compared with published values for 30 pairs. The 6 pairs of solid elements, whose values rest on estimated surface energies, were 0.27 J/m² off (root mean square), but the 24 of a metal on a carbide, nitride or boride, mostly measured as liquid drops and then raised by 28% (the median by which the solid metals' calculated surface energies exceed their liquids' measured surface tensions), were 1.3 J/m² too high on average, and their differences hardly beat predicting none (1.15 against 1.26 J/m²). The work functions of 41 faces, nearly all of elements, were 0.31 eV off, and 0.11 eV too low on average. Works between other compounds, and the distance, are unchecked. About a fifth of the library was added after this comparison: most of its magnets, ordered alloys and semimetals, every crystal of over 24 atoms, and those with Pr, Nd or a noble gas.", "properties": {"work of separation": {"bar": "missed, with an error in a change of 1.18 J/m², against a bar of 0.45 and 1.44 for predicting no change", "least_change_taken_as_resolved": "1.45 J/m²"}, "contact potential": {"bar": "missed, with an error in a change of 0.41 eV, against a bar of 0.30 and 0.82 for predicting no change", "least_change_taken_as_resolved": "0.45 eV"}}}, "warnings": ["Nothing tests how far the two crystals would react in time, or whether this interface could be grown. Other faces, endings or oxygen contents can give very different values."], "substrate": {"formula": "Ir", "space_group": "Fm-3m", "lattice_lengths_A": [3.833, 3.833, 3.833], "face": "(110)", "cells_in_the_ending": 1, "outer_planes_before_relaxing": "Ir, Ir at 1.4 Å, Ir at 2.7 Å", "bare_work_function_eV": 5.08}, "film": {"formula": "RhTe", "space_group": "P6_3/mmc", "lattice_lengths_A": [4.006, 4.006, 5.693], "face": "(10-10)", "cells_in_the_ending": 1, "outer_planes_before_relaxing": "Te, Rh₂ at 1.2 Å, Te at 2.3 Å", "on_the_relaxed_bare_face": "each element's outermost atom lies at a depth of 0.0 Å for Te and 1.3 Å for Rh", "note": "The lattice lengths are the unstrained crystal's, and the bare levels the strained film's.", "bare_work_function_eV": 4.78}, "fit": "1 cell of RhTe(10-10) on 2 of Ir(110), with [1-210] along [001], in 20.8 Å² and 34 atoms; the film is strained by −4.3% and −4.8% in the plane and +5.4% along its normal", "values": {"work_of_separation_J_per_m2": 2.81, "shortest_distance_across_A": 2.79, "contact_potential_eV": -0.3}, "standard_errors": {}, "definitions": {"work_of_separation_J_per_m2": "The energy to part the interface into two relaxed slabs, with the film still strained.", "shortest_distance_across_A": "The shortest distance between an atom of the substrate and one of the film.", "contact_potential_eV": "The film's work function less the substrate's, on the bare faces that join."}, "search": ["the learned potential PET-MAD, with D3's dispersion, relaxed 32 placings, and has a work of separation of 2.55 J/m² for this one", "RhTe ends, before relaxing and in one cell of its face, in Te, Rh₂ at 1.2 Å, Te at 2.3 Å"], "other_endings": [], "bonding": "shortest distance across 2.79 Å (Te–Ir, the film's atom first); contacts within 1.17 times their covalent radii and 0.7 Å of both atoms' shortest: Te–Ir 24.1 per nm² at 2.79–2.84 Å, Rh–Ir 9.6 per nm² at 2.83 Å", "structure": {"cell_A": [[0.0, 3.833, 0.0], [-5.42, 0.0, 0.0], [0.0, 0.0, 40.32]], "symbols": "Ir Ir Ir Ir Ir Ir Ir Ir Ir Ir Ir Ir Ir Ir Ir Ir Ir Ir Te Rh Rh Te Te Rh Rh Te Te Rh Rh Te Te Rh Rh Te", "substrate_atoms": 18, "positions_from_the_learned_potential_A": [[-2.71, 3.83, 7.33], [-1.35, 1.92, 8.53], [-2.71, 3.83, 9.93], [-1.35, 1.92, 11.31], [-2.71, 0.0, 12.63], [-1.36, 1.92, 13.97], [-2.71, 0.0, 15.37], [-1.36, 1.92, 16.67], [-2.75, 0.0, 18.04], [-5.42, 3.83, 7.33], [-4.06, 1.92, 8.53], [-5.42, 3.83, 9.93], [-4.06, 1.92, 11.31], [0.0, 0.0, 12.63], [-4.07, 1.92, 13.99], [-5.42, 0.0, 15.37], [-4.07, 1.92, 16.75], [-5.38, 0.0, 18.04], [-4.09, 0.0, 32.99], [-5.41, 1.91, 31.62], [-2.76, 1.92, 31.62], [-1.38, 0.0, 30.49], [-4.09, 1.92, 29.34], [-0.03, 0.0, 28.09], [-2.73, 0.01, 28.09], [-1.38, 1.92, 26.8], [-4.09, 0.01, 25.71], [-0.02, 1.93, 24.43], [-2.73, 1.92, 24.44], [-1.37, 0.01, 23.15], [-4.08, 1.92, 22.06], [-0.01, 0.01, 20.84], [-2.73, 0.0, 20.84], [-1.37, 1.92, 19.52]], "relaxed_positions_A": [[-2.71, 3.83, 7.33], [-1.35, 1.92, 8.53], [-2.71, 3.83, 9.93], [-1.35, 1.92, 11.31], [-2.71, 0.0, 12.63], [-1.36, 1.92, 13.98], [-2.71, -0.0, 15.36], [-1.36, 1.92, 16.66], [-2.75, -0.0, 18.03], [-5.42, 3.83, 7.33], [-4.06, 1.92, 8.53], [-5.42, 3.83, 9.93], [-4.06, 1.92, 11.31], [0.0, 0.0, 12.63], [-4.07, 1.92, 13.99], [-5.42, -0.0, 15.36], [-4.07, 1.92, 16.71], [-5.38, -0.0, 18.03], [-4.08, -0.0, 32.97], [-5.4, 1.91, 31.6], [-2.75, 1.92, 31.6], [-1.36, -0.0, 30.47], [-4.07, 1.92, 29.32], [-0.01, -0.0, 28.07], [-2.72, 0.0, 28.07], [-1.36, 1.92, 26.78], [-4.07, 0.0, 25.69], [-0.01, 1.92, 24.42], [-2.72, 1.92, 24.42], [-1.36, 0.0, 23.15], [-4.07, 1.92, 22.04], [0.0, 0.0, 20.86], [-2.72, 0.0, 20.86], [-1.36, 1.92, 19.5]], "largest_force_eV_per_A": 0.027}, "run_times": ["structure search with the learned potential PET-MAD and D3 (34 atoms): 79 s on 16 vCPUs (AMD EPYC).", "r²SCAN+rVV10 relaxation of a slab in our DFT code, 3 runs (16 to 34 atoms): 38 to 94 s each on 16 vCPUs (AMD EPYC, Intel Xeon).", "r²SCAN+rVV10 single point of a slab in our DFT code, 3 runs (16 to 34 atoms): 21 to 71 s each on 16 vCPUs (AMD EPYC, Intel Xeon)."]}